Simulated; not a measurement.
{"formula": "Ba5Bi3F", "space_group": "I4/mcm", "property": "Bader charges", "method": {"name": "r²SCAN+rVV10, with Bader's analysis of the density", "program": "our DFT code", "known_error": "In our tests on over 100 crystals, our DFT code's and VASP's mean charges of an element differed by 0.01 e in the median, and by about 0.3 e at most, in perchlorates, where our DFT code's match a calculation with all the electrons."}, "notes": ["Sites are numbered by element in the order of the structure's list, and are given only where an element's atoms differ by 0.05 e or more.", "A Bader charge is not an oxidation state: in a salt it's usually smaller, and in an alloy it also counts how the atoms share the space.", "Our own script averages the atoms' charges, and gives any maximum of the density on a bond between two like atoms of a non-metal or metalloid to those atoms.", "The values leave out spin–orbit coupling.", "The remaining notes are on the crystal's structure and ground state.", "The ground state's two gaps alone don't show whether spin–orbit coupling has inverted the bands.", "Without spin–orbit coupling, the gap in r²SCAN+rVV10 of a compound of Pb, Bi or Po can be far wider than the real one, as it is in PbTe and Bi₂Te₃.", "With spin–orbit coupling a gap in r²SCAN+rVV10 is usually too narrow, unless the bands are inverted, so it needn't be nearer the real one than the gap without."], "values": {"mean_charges_e": {"Ba": 1.28, "Bi": -1.84, "F": -0.89}, "charges_of_unlike_sites_e": {"Ba1": 1.22, "Ba2": 1.3, "Bi1": -1.92, "Bi2": -1.8}, "mean_basin_volumes_Å3": {"Ba": 31.4, "Bi": 59.7, "F": 16.5}}, "structure": {"cell": {"a": 9.54, "c": 15.502}, "sites": [["Ba", "4c", 0, 0, 0], ["Ba", "16l", 0.152, 0.652, 0.1434], ["Bi", "4a", 0, 0, 0.25], ["Bi", "8h", 0.3482, 0.8482, 0], ["F", "4b", 0, 0.5, 0.25]], "relaxed_in": "r²SCAN+rVV10", "starting_structure": "a calculated one from the Alexandria database"}, "ground_state": {"method": "r²SCAN+rVV10", "program": "our DFT code", "energy_above_hull_meV_per_atom": 0, "magnetic_order": "none"}, "run_times": {"this_property": ["Our DFT code, r²SCAN+rVV10 single point with Bader charges (18 atoms, 75 k-points): 24 s on 16 vCPUs (AMD EPYC)."]}}